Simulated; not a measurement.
{"formula": "Ta3WRu", "space_group": "Cmcm", "property": "orbital make-up of the electronic states", "method": {"name": "r²SCAN, with Löwdin's projections of the states", "program": "our DFT code", "known_error": "In our tests on 61 crystals, our DFT code and VASP agreed within 0.05 eV on a centre and 1 point on a share nine times in ten, but another choice of orbitals often changes a share by 10 to 60% of itself, and typically moves a centre by 0.1 eV, or by 0.3 for an early metal's d and 0.7 for a metal's p."}, "notes": ["Our DFT code projects the states on free atoms' orbitals, made orthogonal by Löwdin's method, and our own script averages over energy, so counts and shares are approximate.", "A shell's centre is the mean energy of the middle 80% of its filled states, over all its element's atoms, and its marks are the means around their 10% and 90% points. Its count includes its share of the bonds, so a formally empty shell has one too.", "Energies are from the Fermi level, and states are counted down to −12 eV, or −17 for Ta 5d and W 5d. A shell may have gaps between its marks, so its centre is a mean and needn't be a level. Weight in a distant band can pull a mark far out, and the centre too.", "Densities of states are of both spins, and are converged to about 5%, except beside narrow peaks and in dips. Those at the Fermi level are averaged over about 0.1 eV, so beside a steep edge they take in its tail.", "The rest of the states lies in shells that aren't named, such as most elements' outer s, or in no orbital, as between the atoms. Most metals' empty p shells aren't projected on, so their neighbours' counts and shares take in part of that weight.", "These states are calculated without spin–orbit coupling, which would split Ta 5d and W 5d."], "structure": {"cell": {"a": 4.52, "b": 16.231, "c": 4.519}, "sites": [["Ta", "4c", 0, 0.055, 0.25], ["Ta", "4c", 0, 0.2503, 0.25], ["Ta", "4c", 0, 0.4461, 0.25], ["W", "4c", 0, 0.6515, 0.25], ["Ru", "4c", 0, 0.8491, 0.25]], "relaxed_in": "r²SCAN", "starting_structure": "a calculated one from the Alexandria database"}, "values": {"filled_shells": {"Ta 5d": {"electrons_per_atom": 3.9, "centre_eV": -2.66, "lower_mark_eV": -4.8, "upper_mark_eV": -0.9}, "W 5d": {"electrons_per_atom": 5.2, "centre_eV": -2.36, "lower_mark_eV": -4.7, "upper_mark_eV": -0.9}, "Ru 4d": {"electrons_per_atom": 7.2, "centre_eV": -3.25, "lower_mark_eV": -4.9, "upper_mark_eV": -1.4}}, "states_at_the_fermi_level_per_eV_per_atom": 0.28, "mean_states_per_eV_per_atom_in_ranges_from_the_fermi_level": {"−1.5 to 0 eV": 0.8, "−0.3 to 0 eV": 0.3, "0 to 0.3 eV": 0.27, "0 to 1.5 eV": 0.79}, "shares_at_the_fermi_level_percent": {"Ta 5d": 49, "Ru 4d": 13, "W 5d": 12, "the rest": 25}, "states_at_the_fermi_level_per_eV_per_atom_of_its_element": {"Ta 5d": 0.23, "W 5d": 0.17, "Ru 4d": 0.19}}, "ground_state": {"method": "r²SCAN", "program": "our DFT code", "energy_above_hull_meV_per_atom": 0, "magnetic_order": "none"}, "notes_on_the_results": {"notes": ["Within 1.5 eV of the Fermi level the density of states, per eV and atom and averaged over about 0.1 eV, is highest (1.55) at the lower end of that range. Within 1.5 eV of the Fermi level it is lowest (0.25) at +0.15 eV."]}, "run_times": {"this_property": ["Our DFT code, r²SCAN single point with density of states (10 atoms, 8×8×8 k-mesh, 15×15×15 k-mesh for the density of states): 46 s on 16 vCPUs (AMD EPYC)."]}}